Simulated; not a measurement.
{"formula": "YNiAs", "space_group": "P-6m2", "property": "band gap", "method": {"name": "HSE06, without phonons or spin–orbit coupling", "program": "dft", "known_error": "In our tests HSE06 closed several narrow gaps, of up to 0.3 eV, and an optical one of 0.75 eV. A zero can also be false where the real crystal has a lower symmetry."}, "caution": "The crystal's structure or ground state is in some doubt; see the notes after the results.", "values": {"band_gap_eV": 0.0}, "structure": {"cell": {"a": 4.008, "c": 3.933}, "sites": [["Y", "1a", 0, 0, 0], ["Ni", "1d", "1/3", "2/3", 0.5], ["As", "1f", "2/3", "1/3", 0.5]], "relaxed_in": "r²SCAN", "starting_structure": "a calculated one from the Materials Project"}, "ground_state": {"method": "r²SCAN", "program": "dft", "energy_above_hull_meV_per_atom": 44, "band_gap_eV": 0.0, "magnetic_order": "none"}, "notes_on_the_results": {"notes": ["The remaining notes are on the crystal's structure and ground state.", "Another structure of this formula, one built by analogy with a form of DyNiAs, in space group P6_3/mmc, lies 5 meV per atom below the crystal."]}, "run_times": {"this_property": ["HSE06 single point with band energies (3 atoms, 7×7×7 k-mesh, bands at 4 k-points): 17 s on 16 vCPUs (AMD EPYC)."]}}